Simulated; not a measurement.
{"formula": "Mg11Cu4Zn9", "space_group": "Cmmm", "property": "Bader charges", "method": {"name": "r²SCAN, with Bader's analysis of the density", "program": "our DFT code", "known_error": "In our tests on over 100 crystals, our DFT code's and VASP's mean charges of an element differed by 0.01 e in the median, and by about 0.3 e at most, in perchlorates, where our DFT code's match a calculation with all the electrons."}, "notes": ["Sites are numbered by element in the order of the structure's list, and are given only where an element's atoms differ by 0.05 e or more.", "A Bader charge is not an oxidation state: in a salt it's usually smaller, and in an alloy it also counts how the atoms share the space.", "Our own script averages the atoms' charges, and gives any maximum of the density on a bond between two like atoms of a non-metal or metalloid to those atoms.", "Electrons between the atoms, as in an electride, count as an atom's unless the density has a maximum there."], "values": {"mean_charges_e": {"Mg": 1.53, "Cu": -1.5, "Zn": -1.2}, "charges_of_unlike_sites_e": {"Mg1": 1.52, "Mg2": 1.57, "Mg3": 1.47, "Mg4": 1.56, "Mg5": 1.52, "Zn1": -0.5, "Zn2": -1.3, "Zn3": -1.29}, "mean_basin_volumes_Å3": {"Mg": 6.4, "Cu": 23.1, "Zn": 26.3}}, "structure": {"cell": {"a": 12.938, "b": 19.501, "c": 3.168}, "sites": [["Mg", "2a", 0, 0, 0], ["Mg", "4g", 0.301, 0, 0], ["Mg", "4i", 0, 0.1606, 0], ["Mg", "4i", 0, 0.3696, 0], ["Mg", "8p", 0.2341, 0.1748, 0], ["Cu", "8q", 0.1519, 0.3998, 0.5], ["Zn", "2c", 0.5, 0, 0.5], ["Zn", "8q", 0.1028, 0.2669, 0.5], ["Zn", "8q", 0.1481, 0.0698, 0.5]], "relaxed_in": "r²SCAN", "starting_structure": "a calculated one from the Alexandria database"}, "ground_state": {"method": "r²SCAN", "program": "our DFT code", "energy_above_hull_meV_per_atom": 96, "magnetic_order": "none"}, "run_times": {"this_property": ["Our DFT code, r²SCAN single point with Bader charges (24 atoms, 216 k-points): 27 s on 16 vCPUs (Intel Xeon)."]}}